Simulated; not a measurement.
{"formula": "Ba2PbF8", "space_group": "Cm", "property": "band gap under pressure", "method": {"name": "r²SCAN, from cells of slightly less and more volume with the shape and atoms relaxed, at 0 K", "program": "dft", "known_error": "In our tests of r²SCAN on nine mostly stiff crystals without moments, the gap's dE/d ln V was on average 1.0 eV from the measured one and its dE/dP 7 meV per GPa, though a soft crystal's error per GPa can be many times that."}, "notes": ["The slopes leave out spin–orbit coupling, which can change them.", "The remaining notes are on the crystal's structure and ground state.", "The gap of a halide in r²SCAN is typically 25 to 35% too narrow, by our tests."], "caution": "Some of these results are doubtful; see the notes after them.", "values": {"gap_slope_with_pressure_meV_per_GPa": -16.0, "gap_slope_with_log_volume_eV": 0.59, "least_direct_gap_slope_with_log_volume_eV": -0.19, "hydrostatic_bulk_modulus_GPa": 36.8}, "structure": {"cell": {"a": 6.646, "b": 14.85, "c": 4.312, "beta": 126.15}, "sites": [["Ba", "4b", 0, 0.1702, 0], ["Pb", "2a", 0.4937, 0, 0.068], ["F", "2a", 0.1832, 0, 0.0963], ["F", "2a", 0.6331, 0, 0.6845], ["F", "4b", 0.0037, 0.2736, 0.495], ["F", "4b", 0.2741, 0.4034, 0.305], ["F", "4b", 0.2908, 0.1128, 0.7519]], "relaxed_in": "r²SCAN", "starting_structure": "a calculated one from the Alexandria database"}, "ground_state": {"method": "r²SCAN", "program": "dft", "energy_above_hull_meV_per_atom": 45, "band_gap_eV": 3.05, "band_gap_with_spin_orbit_eV": 3.08, "magnetic_order": "none"}, "notes_on_the_results": {"notes": ["With 2% less and more volume (steps of 0.02 in ln V), and the shape and atoms relaxed, the pressure changes by +0.70 and −0.77 GPa, which is a bulk modulus of 36.8 GPa. Each 1% of volume changes a by −0.23%, b by 1.25% and c by −0.12%, and the angles too.", "The r²SCAN gap changes by −11 meV when squeezed and by +12 meV when stretched, so dE/d ln V is 0.59 eV and dE/dP is −16.0 meV per GPa.", "The least direct gap changes by 0 meV when squeezed and by −8 meV when stretched, so its dE/d ln V is −0.19 eV and its dE/dP is 5.2 meV per GPa. The two sides differ, so that slope is rough.", "A slope of under 1 eV in the volume is within the method's error, so even its sign is unsure.", "The remaining notes are on the crystal's structure and ground state.", "The crystal lies 45 meV per atom above another structure of this formula, one built by analogy with a form of Ba₂ZrF₈, in space group Pnma."]}, "run_times": {"this_property": ["r²SCAN relaxation in a fixed cell, 9 runs (11 atoms, 240 k-points): from 16 s (1 step) to 34 s (5 steps) on 16 vCPUs (Intel Xeon), summing to 3.9 min.", "r²SCAN single point with band energies, 3 runs (11 atoms, 60 k-points): from 25 s (bands at 71 k-points) to 36 s (bands at 72 k-points) on 4 vCPUs (Intel Xeon), summing to 96 s.", "Together these used 69 vCPU-minutes."]}}